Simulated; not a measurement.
{"formula": "BaPdPu2S4", "space_group": "Cmcm", "property": "relaxed structure and formation energy", "method": {"name": "r²SCAN", "program": "dft", "known_error": "On compounds of Pa to Cm in our tests, with or without rVV10, it missed over 50 measured formation enthalpies by 0.07 to 0.08 eV per atom and 147 volumes by 2.2% on average."}, "notes": ["A learned potential took the relaxation's first steps, and DFT finished it. No distortion of lower symmetry was looked for, except any that an order of spins or orbitals brings, so the crystal may be unstable against one.", "In our tests the cohesive energies of 22 transition metals missed by 0.4 eV per atom on average, and a compound carries its elements' errors in proportion.", "In our tests the cohesive energies of Th to Cm missed by up to 1 eV per atom.", "The density takes Pu's mass number as 244.", "A label such as S1 counts that element's sites, in the structure's order.", "A partly filled 5f shell has several states in r²SCAN, and a calculation can end in one that is up to 0.1 eV per atom above the lowest, with another gap and another ranking of the magnetic orders.", "The moments on plutonium are the spins alone, without the orbital moment, which opposes the spin and is usually as large or larger. The real moments on plutonium, and their order, may be quite different, or they may vanish. With five 5f electrons plutonium's real moment is about 1 μB at most, and with six it is zero, so a larger spin here doesn't mean a larger real moment.", "Plutonium has no stable isotope, so this crystal is radioactive.", "r²SCAN can choose the wrong magnetic order, or give one to a crystal that really has none."], "structure": {"cell": {"a": 4.103, "b": 13.607, "c": 13.874}, "sites": [["Ba", "4c", 0, 0.1134, 0.25], ["Pd", "4c", 0, 0.8431, 0.25], ["Pu", "8f", 0, 0.3676, 0.0657], ["S", "4a", 0, 0, 0], ["S", "4c", 0, 0.4455, 0.25], ["S", "8f", 0, 0.2672, 0.6098]], "relaxed_in": "r²SCAN", "before_relaxation": {"source": "a calculated one from the Alexandria database", "space_group": "Cmcm", "cell": {"a": 4.094, "b": 13.425, "c": 13.802}, "sites": [["Ba", "4c", 0, 0.1123, 0.25], ["Pd", "4c", 0, 0.8413, 0.25], ["Pu", "8f", 0, 0.3679, 0.0637], ["S", "4a", 0, 0, 0], ["S", "4c", 0, 0.4413, 0.25], ["S", "8f", 0, 0.2655, 0.607]]}}, "values": {"formation_energy_eV_per_atom": -1.984, "cohesive_energy_eV_per_atom": 5.04, "band_gap_eV": 0.35, "gap_is_direct": false, "least_direct_gap_eV": 0.37, "density_g_per_cm3": 7.38, "volume_Å3_per_atom": 24.2, "magnetic_order": "ferromagnetic", "kind_of_order_is_decided_in_this_method": true, "net_moment_μB_per_formula_unit": 10.0, "dimensions_of_bonding": 3, "is_polar": false, "nearest_neighbours_Å": {"Pd–S": 2.46, "Pu–S": 2.77, "Ba–S": 3.07}, "neighbours": {"Ba": "8 S (2 at 3.07, 4 at 3.26 and 2 at 3.80 Å) and 3 Pd (1 at 3.68 and 2 at 3.74 Å) [1 more S at 4.52 Å]", "Pd": "4 S (2 at 2.46 and 2 at 2.48 Å) and 4 Pu at 3.30 Å [PdS₄ tetrahedron, angles 105 to 112°]", "Pu": "6 S at 2.77 to 2.88 Å and 2 Pd at 3.30 Å [PuS₆ octahedron, angles 83 to 93°]", "S1": "4 Pu at 2.88 Å and 2 Ba at 3.80 Å", "S2": "2 Pd at 2.48 Å (112° apart), 2 Pu at 2.77 Å and 2 Ba at 3.07 Å", "S3": "1 Pd at 2.46 Å, 3 Pu (1 at 2.79 and 2 at 2.82 Å) and 2 Ba at 3.26 Å"}}, "notes_on_the_results": {"notes": ["Through its 8 S, Ba shares faces with 2 Ba, edges with 3 Pd and 10 Pu, and corners with 2 Ba, 2 Pd and 4 Pu. Through its 4 S, Pd shares edges with 3 Ba and 4 Pu, and corners with 2 Ba, 2 Pd (Pd–S–Pd 112°) and 2 Pu. Through its 6 S, Pu shares edges with 5 Ba, 2 Pd and 5 Pu, and corners with 2 Ba, 1 Pd and 3 Pu (Pu–S–Pu 135 to 180°).", "The formation energy is relative to bcc Ba, fcc Pd (ferromagnetic in r²SCAN, unlike the real metal; the moments lower that metal by about 10 meV per Pd atom), distorted δ-Pu (not its usual form, antiferromagnetic in r²SCAN, unlike the real metal) and orthorhombic S₈.", "No energy above the hull was calculated in this method.", "An order of the f orbitals shifts atoms by up to 0.07 Å, which is averaged out in the structure that is given. Before that averaging, half of Pu has 6 S at 2.78 to 2.87 Å and half has 6 S at 2.76 to 2.89 Å.", "The band gap is indirect, from a point near k = (0.03, 0.56, 0) to a point near k = (0.01, 0.75, 0.05). At their nearest, the two edges' k-points lie 0.11 Å⁻¹ apart. Both edges of the gap belong to the majority spin. The least direct gap within one spin lies at a point near k = (0, 0.67, 0). r²SCAN puts the filled 5f levels of plutonium too high and the empty ones too low, so the real gap may be much wider than r²SCAN's. Spin–orbit coupling, which is left out, splits the 5f bands of plutonium, and may change the band gap markedly. Here k is in the reciprocal axes of the conventional cell.", "The f electrons can settle in several states here, and a plain start needn't reach the lowest. So after a first relaxation and search of the magnetic orders, the DFT code searched for it, on coarse settings and with no symmetry imposed. The r²SCAN structure and order were then found again, starting from that search's orbitals, which may have less symmetry than the structure that is given. A lower state may still exist, as in a larger cell. Each search of the orbitals was also tried with a negligible U, of 10⁻⁶ eV, which can change where it ends. The crystal isn't compared with competing phases, since their orbitals weren't searched in that way. The ground state wasn't run with spin–orbit coupling, since such a run can't be started from chosen orbitals here."]}, "run_times": {"relaxation_and_ground_state": ["The learned potential PET-OMat, first guess at the structure, which DFT may not use (16 atoms): 8 s on 4 vCPUs (AMD EPYC).", "r²SCAN single point, 25 runs (spin-polarised): from 2.2 min (16 atoms, 24 k-points) to 44 min (32 atoms, 28 k-points, light settings) on 4 vCPUs (Intel Xeon), summing to 4.9 h.", "r²SCAN single point, 15 runs (spin-polarised): from 48 s to 4.8 min (both of those: 16 atoms, 180 k-points, light settings) on 16 vCPUs, summing to 41 min.", "r²SCAN relaxation, 2 runs (16 atoms, 96 k-points, spin-polarised): 5.6 min (6 steps) and 17 min (4 steps) on 16 vCPUs (Intel Xeon).", "r²SCAN relaxation, 2 runs (16 atoms, spin-polarised): 14 min (96 k-points, 2 steps) and 56 min (56 k-points, 13 steps) on 4 vCPUs (Intel Xeon).", "r²SCAN search for the lowest filling of the orbitals, 6 runs (16 atoms, spin-polarised, light settings): from 2.8 min (8 k-points) to 13 min (12 k-points) on 4 vCPUs (Intel Xeon), summing to 39 min.", "r²SCAN single point with band energies, 3 runs (16 atoms, 96 k-points, spin-polarised): from 10 min (bands at 49 k-points) to 20 min (bands at 142 k-points) on 4 vCPUs (Intel Xeon), summing to 42 min.", "Together these used 47 vCPU-hours."]}}